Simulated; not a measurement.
{"formula": "SnSb7", "space_group": "Pm", "property": "Mössbauer parameters", "of": {"nucleus": "121Sb"}, "method": {"name": "r²SCAN+rVV10", "program": "dft", "known_error": "In our tests its isomer shifts missed 16 measured ones by 0.5 mm/s on average, and its quadrupole couplings missed 83 measured ones of various elements, three of them Sb's, by 10% in the median."}, "notes": ["The parameters are for atoms at rest. Velocities are for the γ ray of 37.13 keV. The coupling is eQVzz, for the ground level's tabulated quadrupole moment Q of −543 mb (Stone, IAEA, INDC(NDS)-0833, 2021). A site's number counts its element's sites in the structure's order.", "The isomer shift is against InSb, from the density at the nucleus by a straight line that is fitted to the measured shifts of 16 sites. In our tests that line put InSb itself at +0.47 mm/s, and not at zero. How well it ranks similar crystals hasn't been tested.", "Spin–orbit coupling is left out, which can move the gradients at and beside Sn and Sb. In our tests it moved some heavy elements' by next to nothing, and Bi's in Bi₂Se₃ by over half.", "Where the asymmetry is near 1, the signs and Vzz's axis say little."], "structure": {"cell": {"a": 6.232, "b": 4.284, "c": 9.166, "beta": 95.04}, "sites": [["Sn", "1a", 0, 0, 0], ["Sb", "1a", 0.0121, 0, 0.4996], ["Sb", "1a", 0.4788, 0, 0.5311], ["Sb", "1a", 0.4802, 0, 0.0343], ["Sb", "1b", 0.5153, 0.5, 0.7461], ["Sb", "1b", 0.5165, 0.5, 0.2471], ["Sb", "1b", 0.9772, 0.5, 0.7852], ["Sb", "1b", 0.984, 0.5, 0.2808]], "relaxed_in": "r²SCAN+rVV10", "starting_structure": "a guess, made by putting other elements into another crystal's structure, and relaxing or resizing it with learned potentials"}, "values": {"sites": {"Sb1": {"isomer_shift_mm_per_s": -2.88, "quadrupole_coupling_mm_per_s": 1.59, "Vzz_1e21_V_per_m2": -3.63, "asymmetry": 0.13, "Vzz_axis": "at 50° to its shortest bond (to Sb)"}, "Sb2": {"isomer_shift_mm_per_s": -2.45, "quadrupole_coupling_mm_per_s": 1.78, "Vzz_1e21_V_per_m2": -4.06, "asymmetry": 0.06, "Vzz_axis": "at 64° to its shortest bond (to Sb)"}, "Sb3": {"isomer_shift_mm_per_s": -2.15, "quadrupole_coupling_mm_per_s": 4.6, "Vzz_1e21_V_per_m2": -10.5, "asymmetry": 0.49, "Vzz_axis": "towards a neighbouring Sn"}, "Sb4": {"isomer_shift_mm_per_s": -2.55, "quadrupole_coupling_mm_per_s": 2.58, "Vzz_1e21_V_per_m2": -5.89, "asymmetry": 0.37, "Vzz_axis": "at 44° to its shortest bond (to Sb)"}, "Sb5": {"isomer_shift_mm_per_s": -2.34, "quadrupole_coupling_mm_per_s": 2.14, "Vzz_1e21_V_per_m2": -4.87, "asymmetry": 0.0, "Vzz_axis": "at 59° to its shortest bond (to Sb)"}, "Sb6": {"isomer_shift_mm_per_s": -1.79, "quadrupole_coupling_mm_per_s": -5.33, "Vzz_1e21_V_per_m2": 12.2, "asymmetry": 0.43, "Vzz_axis": "towards a neighbouring Sb"}, "Sb7": {"isomer_shift_mm_per_s": -2.37, "quadrupole_coupling_mm_per_s": 1.65, "Vzz_1e21_V_per_m2": -3.77, "asymmetry": 0.95, "Vzz_axis": "at 82° to its shortest bond (to Sb)"}}, "mean_isomer_shift_mm_per_s": -2.36}, "ground_state": {"method": "r²SCAN+rVV10", "program": "dft", "energy_above_hull_meV_per_atom": 7, "magnetic_order": "none"}, "notes_on_the_results": {"notes": ["By Löwdin's projections, Sb3's valence shell holds 1.74 s and 3.23 p electrons, of which the p orbital along the axis of Vzz holds 1.15 electrons, and the two across it 1.04 each on average; Sb4's valence shell holds 1.77 s and 3.16 p electrons, of which the p orbital along the axis of Vzz holds 1.11 electrons, and the two across it 1.02 each on average; Sb6's valence shell holds 1.72 s and 3.31 p electrons, of which the p orbital along the axis of Vzz holds 1.02 electrons, and the two across it 1.14 each on average. These counts move charge from anions to cations, so they compare only between sites with like neighbours, and to about 0.03 electron. In our tests an imbalance of under 0.2 electron followed the gradient poorly. In a few test crystals an s electron was worth about −19 mm/s of shift, and a p electron +1."]}, "run_times": {"this_property": ["r²SCAN+rVV10 single point with electric field gradients, 2 runs (8 atoms): 29 s (800 k-points) and 47 s (1,664 k-points) on 16 vCPUs (AMD EPYC).", "r²SCAN+rVV10 single point (8 atoms, 400 k-points): 22 s on 16 vCPUs (AMD EPYC).", "Together these used 26 vCPU-minutes."]}}